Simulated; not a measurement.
{"formula": "BaHgO2", "space_group": "P6_322", "property": "band gap under pressure", "method": {"name": "r²SCAN, from cells of slightly less and more volume with the shape and atoms relaxed, at 0 K", "program": "dft", "known_error": "In our tests of r²SCAN on nine mostly stiff crystals without moments, the gap's dE/d ln V was on average 1.0 eV from the measured one and its dE/dP 7 meV per GPa, though a soft crystal's error per GPa can be many times that."}, "notes": ["The slopes leave out spin–orbit coupling, which can change them.", "The remaining notes are on the crystal's structure and ground state.", "A real form can lie above another if it is made at high pressure or temperature. DFT can also misrank two forms, as r²SCAN puts rutile above anatase, and hcp Co above bcc.", "The gap in r²SCAN is typically 20 to 30% too narrow, by our tests."], "values": {"gap_slope_with_pressure_meV_per_GPa": 23.8, "gap_slope_with_log_volume_eV": -1.29, "least_direct_gap_slope_with_log_volume_eV": -1.96, "hydrostatic_bulk_modulus_GPa": 54.3}, "structure": {"cell": {"a": 6.843, "c": 12.529}, "sites": [["Ba", "2a", 0, 0, 0], ["Ba", "4f", "1/3", "2/3", 0.0334], ["Hg", "6h", 0.8254, 0.6508, 0.25], ["O", "12i", 0.0377, 0.3509, 0.6109]], "relaxed_in": "r²SCAN", "starting_structure": "a calculated one from the Materials Project"}, "ground_state": {"method": "r²SCAN", "program": "dft", "energy_above_hull_meV_per_atom": 48, "band_gap_eV": 2.82, "band_gap_with_spin_orbit_eV": 2.78, "magnetic_order": "none"}, "notes_on_the_results": {"notes": ["With 2% less and more volume (steps of 0.02 in ln V), and the shape and atoms relaxed, the pressure changes by +1.15 and −1.02 GPa, which is a bulk modulus of 54.3 GPa. Each 1% of volume changes a by 0.44% and c by 0.11%.", "The r²SCAN gap changes by +24 meV when squeezed and by −28 meV when stretched, so dE/d ln V is −1.29 eV and dE/dP is 23.8 meV per GPa.", "The least direct gap changes by +36 meV when squeezed and by −42 meV when stretched, so its dE/d ln V is −1.96 eV and its dE/dP is 36.1 meV per GPa.", "The remaining notes are on the crystal's structure and ground state.", "The crystal lies 48 meV per atom above another structure of this formula, one from the Materials Project in space group R-3m."]}, "run_times": {"this_property": ["r²SCAN relaxation in a fixed cell, 5 runs (24 atoms, 108 k-points): from 14 s to 53 s (both of those: 4 steps) on 16 vCPUs, summing to 2.5 min.", "r²SCAN single point with band energies, 3 runs (24 atoms, 32 k-points, bands at 36 k-points): 30 to 34 s each on 16 vCPUs (Intel Xeon), summing to 95 s.", "Together these used 65 vCPU-minutes."]}}